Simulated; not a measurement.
{"formula": "Ca3AgIn3Sn2", "space_group": "P-62m", "property": "Mössbauer parameters", "of": {"nucleus": "119Sn"}, "method": {"name": "r²SCAN", "program": "dft", "known_error": "In our tests its isomer shifts missed 27 measured ones by 0.12 mm/s on average, and its splittings were typically a quarter off, and too large for tin(II)."}, "notes": ["The parameters are for atoms at rest. Velocities are for the γ ray of 23.87 keV. The splitting has the sign of eQVzz, for the excited level's tabulated quadrupole moment Q of −132 mb (Stone, IAEA, INDC(NDS)-0833, 2021).", "The isomer shift is against CaSnO₃ or SnO₂, from the density at the nucleus by a straight line that is fitted to the measured shifts of 27 sites. How well it ranks similar crystals hasn't been tested.", "Spin–orbit coupling is left out, which can move the gradients at and beside In and Sn. In our tests it moved some heavy elements' by next to nothing, and Bi's in Bi₂Se₃ by over half."], "structure": {"cell": {"a": 7.67, "c": 4.628}, "sites": [["Ca", "3f", 0.4132, 0, 0], ["Ag", "1a", 0, 0, 0], ["In", "3g", 0.7617, 0, 0.5], ["Sn", "2d", "1/3", "2/3", 0.5]], "relaxed_in": "r²SCAN", "starting_structure": "a guess, made by putting other elements into a known structure and scaling its cell"}, "values": {"sites": {"Sn": {"isomer_shift_mm_per_s": 2.0, "quadrupole_splitting_mm_per_s": 1.75, "Vzz_1e21_V_per_m2": -21.2, "asymmetry": 0, "Vzz_axis": "along c"}}}, "ground_state": {"method": "r²SCAN", "program": "dft", "energy_above_hull_meV_per_atom": 2, "magnetic_order": "none"}, "notes_on_the_results": {"notes": ["By Löwdin's projections, Sn's valence shell holds 1.35 s and 3.13 p electrons, of which the p orbital along the axis of Vzz holds 1.27 electrons, and the two across it 0.93 each on average. These counts move charge from anions to cations, so they compare only between sites with like neighbours, and to about 0.03 electron. In our tests such counts followed large changes of a gradient, but not always those of about 10%. In a few test crystals an s electron was worth about +3.6 mm/s of shift, and a p electron −0.4."]}, "run_times": {"this_property": ["r²SCAN single point with electric field gradients (9 atoms, 2,178 k-points): 25 s on 16 vCPUs (AMD EPYC).", "r²SCAN single point with electric field gradients (9 atoms, 1,134 k-points): 39 s on 4 vCPUs (AMD EPYC).", "r²SCAN single point (9 atoms, 539 k-points): 33 s on 4 vCPUs (AMD EPYC).", "Together these used 11 vCPU-minutes."]}}